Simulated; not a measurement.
{"material": "amorphous Si₀.₉Mg₀.₁O₁.₉ on SiGe₃", "family": "amorphous insulators on silicon, germanium and other cubic channels", "design": {"channel": "SiGe3", "host": "Si", "guest": "Mg", "share": 0.1, "nitrogen": 0}, "what": "one periodic stack of amorphous Si₀.₉Mg₀.₁O₁.₉ and SiGe₃(001), with two interfaces", "formula": "Mg5Ge64O107Si67", "method": "A stack is periodic, with two abrupt interfaces on SiGe₃(001), and has no native oxide, interlayer, hydrogen or fixed charge. The insulator has just enough extra anions to take the electrons of the faces' cut bonds. The channel is an unstrained, ordered cell of eight atoms, and not a random alloy. The insulator was melted and quenched between the faces by the learned potential PET-MAD, with every mass set to 25 u, under restraints that keep the channel whole, its back bonds free of anions, the anions apart and the film unpolarised. Then r²SCAN relaxed it for up to about eight steps at one k-point, with the channel's inner planes held, and lined up the two sides by the potentials at their atoms. The insulator's edges are medians over 6 cells of the glass alone, which PET-MAD quenched and r²SCAN relaxed. They are from PBE0 with 1/ε∞ of exact exchange, in one snapshot of PET-MAD's zero-point and 300 K vibrations. The channel's edges are HSE06's at r²SCAN's lattice, with the valence edge raised as spin–orbit coupling raises r²SCAN's. The code is our DFT code, but for the channel's lattice and spin–orbit shift and the glass's ε∞, which are VASP's.", "check_against_measurements": {"summary": "This method failed its check, against internal photoemission from one group on 12 channels and photoemission from seven groups on silicon. Between channels, a change in the insulator's conduction edge over the channel's valence edge was 0.68 eV off (root mean square), where 0.5 was allowed and predicting no change gives 0.70. A change of insulator was 0.69 eV off for electrons, against 0.64, and 0.87 for holes, against 0.92. Without silica, both were about twice as far off as predicting no change. Against internal photoemission, the conduction edges of insulators other than silica lay 0.5 eV too low on silicon, on average, and 0.5 eV too high on germanium. Barriers for holes were 0.7 eV too high on average, and Al₂O₃'s and HfO₂'s on silicon 0.9 to 2.3 eV too high. Nine of the alloy channels weren't compared, SiGe among them. The channel's gap, which the barrier for electrons subtracts, is unchecked, as are the density, the permittivity and the bonds.", "properties": {}}, "caveats": ["The potential feels no long-range field, and it sets where the ions near the interface end up, and so the interface's dipole. Melting eight pairs again in r²SCAN moved their mean barriers by up to 0.7 eV, and the standard errors leave that out.", "A stack has a gap if r²SCAN gives it over 0.3 eV at its one k-point. The others are averaged in, and the mean is unsound if they are the majority.", "By our own rule, a cell is partly crystallised if its cations' strongest Bragg peak is over half a perfect crystal's. Glassy ones have 0.15 to 0.4 of it, and some lie between.", "The hybrid's gaps of these glasses can miss those of real films by about 2 eV either way. Silica's is 9.9 eV against a measured 8.9 (Afanas'ev and Stesmans, 2000)."], "this_stack": {"electron_barrier_ev": 3.697, "hole_barrier_ev": 4.355, "r2scan_gap_at_one_k_point_ev": 0.256}, "mean_of_all_stacks": {"electron_barrier_ev": 3.757, "hole_barrier_ev": 4.295, "percent_with_a_gap": 50.0}, "partly_crystallised": false, "strongest_bragg_peak_of_the_cations": 0.207, "mean_atom_of_the_channel_faces": {"bonds_to_insulator_anions": 2.0, "bonds_to_insulator_cations": 0.0, "bonds_along_the_face": 0.125, "share_with_under_four_bonds": 0.0}, "largest_force_left_ev_angstrom": 0.046, "quench_ps": 13.8, "structure_from_learned_potential": {"lattice_angstrom": [[11.229, 0.0, 0.0], [0.0, 11.229, 0.0], [0.0, 0.0, 32.707]], "sites_fractional": [["Ge", 0.9938, 0.9876, 0.4322], ["Ge", 0.2788, 0.2945, 0.4322], ["Ge", 0.028, 0.5542, 0.4321], ["Ge", 0.2017, 0.7192, 0.422], ["Ge", 0.5136, 0.0282, 0.4375], ["Ge", 0.7385, 0.2143, 0.4267], ["Ge", 0.4834, 0.5167, 0.4292], ["Ge", 0.7572, 0.7917, 0.4307], ["Ge", 0.3698, 0.1297, 0.388], ["Ge", 0.3628, 0.6285, 0.3811], ["Ge", 0.8781, 0.1194, 0.3803], ["Ge", 0.8674, 0.6356, 0.3891], ["Si", 0.1225, 0.3901, 0.391], ["Si", 0.1188, 0.8804, 0.3824], ["Si", 0.6266, 0.3798, 0.3921], ["Si", 0.6152, 0.89, 0.386], ["Si", 0.2498, 0.0018, 0.344], ["Si", 0.2447, 0.4947, 0.3429], ["Si", 0.7456, 0.9958, 0.3421], ["Si", 0.7497, 0.4984, 0.347], ["Ge", 0.0063, 0.2575, 0.3455], ["Ge", 0.9956, 0.7518, 0.3429], ["Ge", 0.5031, 0.2546, 0.346], ["Ge", 0.5016, 0.7552, 0.3441], ["Ge", 0.1264, 0.1236, 0.3004], ["Ge", 0.3736, 0.3764, 0.3004], ["Ge", 0.1264, 0.6236, 0.3004], ["Ge", 0.3736, 0.8764, 0.3004], ["Ge", 0.6264, 0.1236, 0.3004], ["Ge", 0.8736, 0.3764, 0.3004], ["Ge", 0.6264, 0.6236, 0.3004], ["Ge", 0.8736, 0.8764, 0.3004], ["Ge", 0.0014, 0.9986, 0.2565], ["Ge", 0.2486, 0.2514, 0.2565], ["Ge", 0.0014, 0.4986, 0.2565], ["Ge", 0.2486, 0.7514, 0.2565], ["Ge", 0.5014, 0.9986, 0.2565], ["Ge", 0.7486, 0.2514, 0.2565], ["Ge", 0.5014, 0.4986, 0.2565], ["Ge", 0.7486, 0.7514, 0.2565], ["Ge", 0.3736, 0.1236, 0.2136], ["Ge", 0.3736, 0.6236, 0.2136], ["Ge", 0.8736, 0.1236, 0.2136], ["Ge", 0.8736, 0.6236, 0.2136], ["Si", 0.1264, 0.3764, 0.2136], ["Si", 0.1264, 0.8764, 0.2136], ["Si", 0.6264, 0.3764, 0.2136], ["Si", 0.6264, 0.8764, 0.2136], ["Si", 0.2486, 0.9986, 0.1717], ["Si", 0.2486, 0.4986, 0.1717], ["Si", 0.7486, 0.9986, 0.1717], ["Si", 0.7486, 0.4986, 0.1717], ["Ge", 0.0014, 0.2514, 0.1717], ["Ge", 0.0014, 0.7514, 0.1717], ["Ge", 0.5014, 0.2514, 0.1717], ["Ge", 0.5014, 0.7514, 0.1717], ["Ge", 0.1264, 0.1236, 0.1287], ["Ge", 0.3736, 0.3764, 0.1287], ["Ge", 0.1264, 0.6236, 0.1287], ["Ge", 0.3736, 0.8764, 0.1287], ["Ge", 0.6264, 0.1236, 0.1287], ["Ge", 0.8736, 0.3764, 0.1287], ["Ge", 0.6264, 0.6236, 0.1287], ["Ge", 0.8736, 0.8764, 0.1287], ["Ge", 0.0045, 0.9923, 0.0832], ["Ge", 0.2564, 0.2509, 0.0855], ["Ge", 0.0051, 0.4952, 0.0841], ["Ge", 0.2582, 0.7478, 0.0827], ["Ge", 0.5007, 0.9987, 0.0861], ["Ge", 0.7546, 0.2494, 0.085], ["Ge", 0.4986, 0.501, 0.0835], ["Ge", 0.7575, 0.7502, 0.0846], ["Ge", 0.3824, 0.1269, 0.0425], ["Ge", 0.3862, 0.6296, 0.035], ["Ge", 0.8803, 0.1242, 0.0413], ["Ge", 0.8844, 0.6226, 0.0405], ["Si", 0.1436, 0.38, 0.0428], ["Si", 0.1409, 0.8757, 0.0402], ["Si", 0.6319, 0.3784, 0.0449], ["Si", 0.6376, 0.8892, 0.0463], ["Si", 0.2481, 0.0201, 0.0008], ["Si", 0.2433, 0.5129, 0.996], ["Si", 0.7297, 0.0295, 0.0016], ["Si", 0.7335, 0.5157, 0.0045], ["Ge", 0.0427, 0.2259, 0.0051], ["Ge", 0.0393, 0.7258, 0.9989], ["Ge", 0.5294, 0.2391, 0.9998], ["Ge", 0.5537, 0.7502, 0.9982], ["Si", 0.2188, 0.0469, 0.7277], ["Si", 0.7224, 0.6611, 0.6351], ["Mg", 0.5638, 0.6573, 0.7264], ["O", 0.9356, 0.9243, 0.8028], ["O", 0.3678, 0.3453, 0.6042], ["Si", 0.7465, 0.4997, 0.7141], ["O", 0.4767, 0.1602, 0.4675], ["O", 0.521, 0.1799, 0.61], ["O", 0.5857, 0.8297, 0.9528], ["O", 0.8441, 0.7341, 0.6436], ["O", 0.2624, 0.2462, 0.4838], ["Si", 0.5781, 0.5602, 0.8784], ["Si", 0.1876, 0.4823, 0.6875], ["O", 0.6342, 0.2312, 0.8584], ["Mg", 0.6263, 0.1272, 0.9095], ["Si", 0.44, 0.0787, 0.5867], ["O", 0.1628, 0.258, 0.5869], ["O", 0.0749, 0.9381, 0.4764], ["O", 0.8706, 0.3527, 0.8986], ["O", 0.1466, 0.1154, 0.9871], ["Si", 0.1318, 0.5844, 0.5616], ["O", 0.1049, 0.3693, 0.8929], ["O", 0.1904, 0.4299, 0.8224], ["Mg", 0.3375, 0.7099, 0.6544], ["O", 0.3852, 0.8785, 0.8943], ["Mg", 0.4614, 0.185, 0.8493], ["O", 0.4934, 0.5071, 0.7225], ["O", 0.6507, 0.5677, 0.5311], ["O", 0.4542, 0.1013, 0.9028], ["O", 0.1565, 0.7032, 0.5913], ["O", 0.4831, 0.0708, 0.8079], ["O", 0.293, 0.784, 0.4593], ["O", 0.7046, 0.363, 0.711], ["O", 0.9343, 0.077, 0.5215], ["O", 0.2965, 0.8538, 0.534], ["Si", 0.7322, 0.2497, 0.8221], ["O", 0.6809, 0.2216, 0.7767], ["Si", 0.8195, 0.4741, 0.9205], ["O", 0.1282, 0.7815, 0.8025], ["Si", 0.5613, 0.9577, 0.7981], ["O", 0.6431, 0.6191, 0.9896], ["O", 0.0119, 0.8929, 0.6644], ["O", 0.438, 0.7579, 0.7011], ["Si", 0.9878, 0.6054, 0.7251], ["O", 0.9964, 0.3074, 0.5121], ["Si", 0.5165, 0.8048, 0.5865], ["Si", 0.5085, 0.3247, 0.6095], ["Si", 0.9959, 0.2885, 0.9105], ["O", 0.3357, 0.3283, 0.8841], ["Si", 0.7011, 0.4771, 0.5642], ["O", 0.9197, 0.5748, 0.9242], ["O", 0.9999, 0.782, 0.9515], ["O", 0.1195, 0.9849, 0.8427], ["O", 0.6824, 0.9741, 0.8976], ["O", 0.507, 0.226, 0.7304], ["O", 0.0711, 0.0608, 0.6132], ["O", 0.8117, 0.4145, 0.5413], ["O", 0.4829, 0.2976, 0.9509], ["O", 0.7024, 0.5223, 0.8986], ["Si", 0.8957, 0.819, 0.6795], ["O", 0.3748, 0.4143, 0.4461], ["Si", 0.3578, 0.1427, 0.4957], ["Mg", 0.9693, 0.6714, 0.8195], ["O", 0.7068, 0.7412, 0.479], ["Si", 0.8344, 0.0285, 0.7954], ["O", 0.9514, 0.5131, 0.4784], ["Si", 0.206, 0.338, 0.8598], ["Si", 0.399, 0.3893, 0.9253], ["O", 0.7804, 0.4347, 0.9669], ["O", 0.3317, 0.8192, 0.7707], ["O", 0.6267, 0.753, 0.616], ["O", 0.7926, 0.7669, 0.9156], ["Si", 0.7252, 0.5237, 0.8088], ["O", 0.8874, 0.5099, 0.7077], ["O", 0.3487, 0.3336, 0.6945], ["O", 0.4854, 0.9086, 0.4747], ["Si", 0.6488, 0.24, 0.7297], ["O", 0.1445, 0.6107, 0.9839], ["Si", 0.2644, 0.7255, 0.7993], ["O", 0.1797, 0.4274, 0.734], ["O", 0.7433, 0.5487, 0.6052], ["O", 0.6854, 0.6027, 0.6817], ["O", 0.7939, 0.9149, 0.6933], ["O", 0.8669, 0.8963, 0.4443], ["Si", 0.1756, 0.7857, 0.5489], ["Si", 0.2465, 0.4568, 0.7775], ["O", 0.159, 0.0764, 0.5402], ["O", 0.8677, 0.0715, 0.7492], ["O", 0.81, 0.6216, 0.8254], ["O", 0.0987, 0.5957, 0.6911], ["O", 0.2251, 0.4853, 0.5749], ["O", 0.6651, 0.0743, 0.433], ["Si", 0.3577, 0.0035, 0.916], ["O", 0.3261, 0.9631, 0.7104], ["Si", 0.4345, 0.4477, 0.6846], ["Si", 0.9411, 0.4387, 0.5212], ["O", 0.5363, 0.9069, 0.7506], ["O", 0.9119, 0.1041, 0.6709], ["Si", 0.2281, 0.3721, 0.605], ["O", 0.3586, 0.3616, 0.7764], ["Si", 0.6001, 0.6765, 0.5044], ["O", 0.5252, 0.8463, 0.8272], ["O", 0.7006, 0.5553, 0.7582], ["O", 0.0067, 0.1465, 0.4501], ["Si", 0.0341, 0.0354, 0.6594], ["Si", 0.9336, 0.1928, 0.4906], ["O", 0.5335, 0.6948, 0.8849], ["Si", 0.3737, 0.2683, 0.7383], ["O", 0.1588, 0.3991, 0.6483], ["O", 0.5421, 0.7648, 0.5387], ["O", 0.9325, 0.7388, 0.7182], ["O", 0.398, 0.7517, 0.6046], ["O", 0.2756, 0.5974, 0.7772], ["O", 0.4783, 0.4872, 0.9036], ["O", 0.9964, 0.2903, 0.9594], ["O", 0.2277, 0.0586, 0.9056], ["O", 0.8023, 0.2383, 0.4757], ["O", 0.6952, 0.1332, 0.7005], ["Si", 0.0798, 0.9203, 0.8016], ["Si", 0.135, 0.0978, 0.8712], ["O", 0.2958, 0.0207, 0.4785], ["O", 0.5905, 0.5295, 0.8298], ["Si", 0.9301, 0.7187, 0.9128], ["O", 0.2995, 0.4447, 0.9561], ["O", 0.1359, 0.9842, 0.7618], ["O", 0.3054, 0.0699, 0.6062], ["O", 0.0069, 0.5163, 0.5568], ["O", 0.0197, 0.5849, 0.7711], ["O", 0.8384, 0.1468, 0.8251], ["O", 0.016, 0.1554, 0.892], ["O", 0.6408, 0.1309, 0.9781], ["O", 0.3389, 0.9745, 0.9652], ["O", 0.3318, 0.7173, 0.8425], ["O", 0.7056, 0.968, 0.7984], ["O", 0.3195, 0.5408, 0.6716], ["O", 0.5111, 0.953, 0.587], ["O", 0.1579, 0.6641, 0.5204], ["O", 0.1943, 0.2028, 0.8428], ["Si", 0.7105, 0.8757, 0.9303], ["Si", 0.4093, 0.8647, 0.7324], ["Si", 0.8149, 0.0555, 0.7037], ["O", 0.0611, 0.8739, 0.5501], ["O", 0.7745, 0.3876, 0.8161], ["Si", 0.1791, 0.1161, 0.5871], ["O", 0.6002, 0.379, 0.5762], ["O", 0.4094, 0.1323, 0.5415], ["O", 0.788, 0.9438, 0.9678], ["O", 0.2792, 0.1644, 0.7464], ["Si", 0.0533, 0.9925, 0.5216], ["O", 0.9982, 0.7384, 0.8718], ["Si", 0.3448, 0.8874, 0.4876], ["O", 0.5099, 0.6149, 0.4711], ["O", 0.531, 0.4055, 0.6505], ["O", 0.139, 0.0817, 0.689], ["Si", 0.4457, 0.7877, 0.8625]]}, "structure_after_r2scan": {"lattice_angstrom": [[11.229, 0.0, 0.0], [0.0, 11.229, 0.0], [0.0, 0.0, 32.707]], "sites_fractional": [["Ge", 0.9901, 0.9839, 0.4315], ["Ge", 0.2746, 0.289, 0.4325], ["Ge", 0.0216, 0.5447, 0.432], ["Ge", 0.1969, 0.7112, 0.4222], ["Ge", 0.5041, 0.0267, 0.4384], ["Ge", 0.7359, 0.2087, 0.4264], ["Ge", 0.4785, 0.5082, 0.4283], ["Ge", 0.7525, 0.7869, 0.431], ["Ge", 0.3667, 0.1265, 0.3874], ["Ge", 0.3599, 0.6243, 0.3811], ["Ge", 0.8755, 0.116, 0.3797], ["Ge", 0.865, 0.6325, 0.3889], ["Si", 0.1188, 0.3849, 0.3904], ["Si", 0.1177, 0.8761, 0.3834], ["Si", 0.6255, 0.3763, 0.392], ["Si", 0.6137, 0.8829, 0.3847], ["Si", 0.2474, 0.9985, 0.3441], ["Si", 0.2427, 0.4919, 0.3427], ["Si", 0.7438, 0.9931, 0.3423], ["Si", 0.7471, 0.4971, 0.3468], ["Ge", 0.0039, 0.2537, 0.3449], ["Ge", 0.9941, 0.7503, 0.3432], ["Ge", 0.5018, 0.2517, 0.3462], ["Ge", 0.4979, 0.7512, 0.3437], ["Ge", 0.1264, 0.1236, 0.3004], ["Ge", 0.3736, 0.3764, 0.3004], ["Ge", 0.1264, 0.6236, 0.3004], ["Ge", 0.3736, 0.8764, 0.3004], ["Ge", 0.6264, 0.1236, 0.3004], ["Ge", 0.8736, 0.3764, 0.3004], ["Ge", 0.6264, 0.6236, 0.3004], ["Ge", 0.8736, 0.8764, 0.3004], ["Ge", 0.0014, 0.9986, 0.2565], ["Ge", 0.2486, 0.2514, 0.2565], ["Ge", 0.0014, 0.4986, 0.2565], ["Ge", 0.2486, 0.7514, 0.2565], ["Ge", 0.5014, 0.9986, 0.2565], ["Ge", 0.7486, 0.2514, 0.2565], ["Ge", 0.5014, 0.4986, 0.2565], ["Ge", 0.7486, 0.7514, 0.2565], ["Ge", 0.3736, 0.1236, 0.2136], ["Ge", 0.3736, 0.6236, 0.2136], ["Ge", 0.8736, 0.1236, 0.2136], ["Ge", 0.8736, 0.6236, 0.2136], ["Si", 0.1264, 0.3764, 0.2136], ["Si", 0.1264, 0.8764, 0.2136], ["Si", 0.6264, 0.3764, 0.2136], ["Si", 0.6264, 0.8764, 0.2136], ["Si", 0.2486, 0.9986, 0.1717], ["Si", 0.2486, 0.4986, 0.1717], ["Si", 0.7486, 0.9986, 0.1717], ["Si", 0.7486, 0.4986, 0.1717], ["Ge", 0.0014, 0.2514, 0.1717], ["Ge", 0.0014, 0.7514, 0.1717], ["Ge", 0.5014, 0.2514, 0.1717], ["Ge", 0.5014, 0.7514, 0.1717], ["Ge", 0.1264, 0.1236, 0.1287], ["Ge", 0.3736, 0.3764, 0.1287], ["Ge", 0.1264, 0.6236, 0.1287], ["Ge", 0.3736, 0.8764, 0.1287], ["Ge", 0.6264, 0.1236, 0.1287], ["Ge", 0.8736, 0.3764, 0.1287], ["Ge", 0.6264, 0.6236, 0.1287], ["Ge", 0.8736, 0.8764, 0.1287], ["Ge", 0.003, 0.9925, 0.0834], ["Ge", 0.2548, 0.251, 0.0855], ["Ge", 0.0038, 0.4956, 0.0842], ["Ge", 0.2564, 0.7481, 0.083], ["Ge", 0.5007, 0.998, 0.0868], ["Ge", 0.7547, 0.2475, 0.0853], ["Ge", 0.4984, 0.5002, 0.0838], ["Ge", 0.758, 0.7487, 0.0846], ["Ge", 0.3793, 0.1233, 0.0428], ["Ge", 0.3829, 0.628, 0.0356], ["Ge", 0.8767, 0.1209, 0.0404], ["Ge", 0.8814, 0.6195, 0.0392], ["Si", 0.139, 0.3783, 0.0423], ["Si", 0.1361, 0.8734, 0.0399], ["Si", 0.6296, 0.3744, 0.0449], ["Si", 0.6344, 0.8852, 0.0466], ["Si", 0.2436, 0.0182, 0.0013], ["Si", 0.2393, 0.5132, 0.9974], ["Si", 0.7235, 0.0246, 0.0016], ["Si", 0.7297, 0.5104, 0.0038], ["Ge", 0.0376, 0.2243, 0.0045], ["Ge", 0.0352, 0.7245, 0.998], ["Ge", 0.5245, 0.2352, 0.0005], ["Ge", 0.5504, 0.7446, 0.9996], ["Si", 0.1959, 0.033, 0.7232], ["Si", 0.7049, 0.6443, 0.6334], ["Mg", 0.5415, 0.6422, 0.7238], ["O", 0.9186, 0.917, 0.8019], ["O", 0.3464, 0.3308, 0.6013], ["Si", 0.7236, 0.4839, 0.7127], ["O", 0.4689, 0.1523, 0.4707], ["O", 0.5028, 0.1687, 0.6102], ["O", 0.577, 0.8202, 0.953], ["O", 0.8279, 0.715, 0.6422], ["O", 0.2532, 0.238, 0.4837], ["Si", 0.5726, 0.5557, 0.8786], ["Si", 0.165, 0.472, 0.6856], ["O", 0.6139, 0.2206, 0.8554], ["Mg", 0.6051, 0.118, 0.9064], ["Si", 0.4235, 0.0651, 0.5873], ["O", 0.1407, 0.2371, 0.5891], ["O", 0.0651, 0.9241, 0.4759], ["O", 0.8679, 0.3521, 0.8965], ["O", 0.1456, 0.1165, 0.9874], ["Si", 0.1153, 0.5713, 0.5593], ["O", 0.1041, 0.3616, 0.8941], ["O", 0.18, 0.4169, 0.8214], ["Mg", 0.3187, 0.6982, 0.6512], ["O", 0.3761, 0.8677, 0.8941], ["Mg", 0.4372, 0.1769, 0.8464], ["O", 0.469, 0.4929, 0.7201], ["O", 0.6351, 0.5585, 0.5301], ["O", 0.4318, 0.0948, 0.9003], ["O", 0.1475, 0.6871, 0.5895], ["O", 0.4624, 0.0646, 0.8048], ["O", 0.2897, 0.7728, 0.4595], ["O", 0.6806, 0.3483, 0.7074], ["O", 0.9253, 0.0634, 0.5216], ["O", 0.2871, 0.8426, 0.5332], ["Si", 0.7106, 0.2392, 0.8188], ["O", 0.6558, 0.2133, 0.7738], ["Si", 0.8151, 0.471, 0.9193], ["O", 0.1125, 0.7739, 0.8016], ["Si", 0.5401, 0.9518, 0.7944], ["O", 0.6382, 0.6136, 0.9899], ["O", 0.9917, 0.8755, 0.6648], ["O", 0.4202, 0.7463, 0.6981], ["Si", 0.9651, 0.591, 0.7248], ["O", 0.9847, 0.2965, 0.5151], ["Si", 0.5037, 0.7924, 0.5848], ["Si", 0.4874, 0.3131, 0.607], ["Si", 0.9899, 0.2824, 0.9085], ["O", 0.3355, 0.3408, 0.8843], ["Si", 0.6823, 0.4633, 0.5622], ["O", 0.9147, 0.5715, 0.9251], ["O", 0.9963, 0.7788, 0.95], ["O", 0.1127, 0.9908, 0.8349], ["O", 0.6664, 0.9657, 0.8971], ["O", 0.484, 0.209, 0.7257], ["O", 0.0531, 0.034, 0.6104], ["O", 0.7938, 0.4026, 0.5393], ["O", 0.4752, 0.2879, 0.951], ["O", 0.7022, 0.5228, 0.8958], ["Si", 0.8738, 0.8019, 0.6784], ["O", 0.3731, 0.4052, 0.4469], ["Si", 0.3459, 0.133, 0.4962], ["Mg", 0.9492, 0.6639, 0.8178], ["O", 0.7035, 0.7337, 0.4794], ["Si", 0.8152, 0.0177, 0.7923], ["O", 0.9392, 0.4954, 0.4762], ["Si", 0.2057, 0.3352, 0.8609], ["Si", 0.3974, 0.3894, 0.9273], ["O", 0.7721, 0.4303, 0.9651], ["O", 0.3139, 0.8067, 0.7674], ["O", 0.6128, 0.7392, 0.6144], ["O", 0.7847, 0.7621, 0.9162], ["Si", 0.705, 0.5117, 0.8067], ["O", 0.8655, 0.4922, 0.7093], ["O", 0.3259, 0.3205, 0.6913], ["O", 0.4784, 0.9026, 0.4741], ["Si", 0.6255, 0.2256, 0.7264], ["O", 0.1408, 0.6093, 0.9835], ["Si", 0.2482, 0.7162, 0.7975], ["O", 0.1621, 0.4183, 0.7325], ["O", 0.7237, 0.5304, 0.6042], ["O", 0.6662, 0.5879, 0.6801], ["O", 0.7704, 0.8978, 0.6908], ["O", 0.8569, 0.8983, 0.442], ["Si", 0.1671, 0.7713, 0.5472], ["Si", 0.2315, 0.445, 0.7757], ["O", 0.1495, 0.0608, 0.5395], ["O", 0.8484, 0.0558, 0.7456], ["O", 0.7895, 0.6135, 0.8207], ["O", 0.0725, 0.582, 0.6897], ["O", 0.1994, 0.4632, 0.571], ["O", 0.6532, 0.074, 0.4305], ["Si", 0.3418, 0.9925, 0.915], ["O", 0.3016, 0.9474, 0.7059], ["Si", 0.4105, 0.4358, 0.6818], ["Si", 0.9249, 0.4276, 0.5204], ["O", 0.5132, 0.9035, 0.7471], ["O", 0.8882, 0.0851, 0.6667], ["Si", 0.206, 0.3556, 0.6033], ["O", 0.3405, 0.346, 0.7733], ["Si", 0.5924, 0.67, 0.503], ["O", 0.5056, 0.841, 0.8239], ["O", 0.6736, 0.5385, 0.7564], ["O", 0.0068, 0.1391, 0.4524], ["Si", 0.0116, 0.0171, 0.6566], ["Si", 0.928, 0.1814, 0.4918], ["O", 0.5252, 0.6902, 0.8816], ["Si", 0.3518, 0.2531, 0.7347], ["O", 0.1376, 0.3895, 0.6462], ["O", 0.533, 0.7584, 0.537], ["O", 0.905, 0.7227, 0.718], ["O", 0.3861, 0.734, 0.6017], ["O", 0.2601, 0.5859, 0.7767], ["O", 0.4841, 0.4883, 0.9099], ["O", 0.9844, 0.2731, 0.9571], ["O", 0.2063, 0.0334, 0.9045], ["O", 0.7972, 0.2251, 0.476], ["O", 0.674, 0.1178, 0.6981], ["Si", 0.0629, 0.9121, 0.7983], ["Si", 0.1299, 0.0908, 0.8685], ["O", 0.2866, 0.0111, 0.4776], ["O", 0.5741, 0.5151, 0.8306], ["Si", 0.922, 0.7145, 0.9124], ["O", 0.2981, 0.443, 0.9583], ["O", 0.1116, 0.9661, 0.7558], ["O", 0.2893, 0.0531, 0.6071], ["O", 0.9847, 0.514, 0.5549], ["O", 0.0039, 0.5752, 0.7704], ["O", 0.8178, 0.1379, 0.821], ["O", 0.0097, 0.1538, 0.8861], ["O", 0.6316, 0.1244, 0.9792], ["O", 0.33, 0.971, 0.9646], ["O", 0.3173, 0.7109, 0.8407], ["O", 0.6853, 0.9592, 0.7949], ["O", 0.2964, 0.5307, 0.6696], ["O", 0.4957, 0.9401, 0.5875], ["O", 0.1479, 0.6504, 0.5184], ["O", 0.2106, 0.1958, 0.8465], ["Si", 0.6996, 0.8696, 0.9301], ["Si", 0.3891, 0.8543, 0.7288], ["Si", 0.7926, 0.039, 0.7004], ["O", 0.0516, 0.8578, 0.549], ["O", 0.7563, 0.3763, 0.8136], ["Si", 0.1631, 0.0964, 0.5871], ["O", 0.5795, 0.366, 0.5734], ["O", 0.3913, 0.1195, 0.5426], ["O", 0.7779, 0.9405, 0.9667], ["O", 0.2567, 0.1493, 0.7429], ["Si", 0.0432, 0.9775, 0.5209], ["O", 0.9829, 0.7308, 0.8698], ["Si", 0.3381, 0.8787, 0.4871], ["O", 0.5045, 0.6121, 0.4686], ["O", 0.507, 0.3975, 0.6473], ["O", 0.1154, 0.0713, 0.6851], ["Si", 0.4325, 0.7806, 0.8603]]}, "definitions": "The barrier for holes is the channel's valence edge less the insulator's, and that for electrons is the insulator's conduction edge less the channel's. By our own rule, the glass's valence edge passes over one filled level for every 20 anions, which in oxides usually puts it 0.2 to 0.7 eV under the highest, and with nitrogen can put it further. Its conduction edge passes over up to as many empty levels that are spread over fewer than ten atoms.", "run_times": ["r²SCAN and HSE06 on the channel's crystal in our DFT code (8 atoms): 227 s on 16 vCPUs (AMD EPYC).", "melt, quench and vibrations of the glass with PET-MAD, 6 runs (116 atoms): 1,085 to 1,237 s each on 4 vCPUs (Intel Xeon).", "r²SCAN relaxation of the glass in our DFT code, 6 runs (116 atoms): 180 to 485 s each on 16 vCPUs (AMD EPYC, Intel Xeon).", "levels of the glass in our DFT code, once with HSE06 and twice with dielectric-dependent PBE0, 6 runs (116 atoms): 208 to 313 s each on 16 vCPUs (AMD EPYC).", "melt and quench of the insulator on the channel with PET-MAD, 10 runs (243 atoms): 544 to 1,040 s each on 16 vCPUs (AMD EPYC, Intel Xeon).", "r²SCAN relaxation of the stack in our DFT code, 10 runs (243 atoms): 198 to 669 s each on 16 vCPUs (AMD EPYC, Intel Xeon)."]}